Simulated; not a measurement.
{"formula": "Li3MnTi2Se6", "space_group": "P-1", "property": "orbital make-up of the electronic states", "method": {"name": "r²SCAN, with Löwdin's projections of the states", "program": "our DFT code", "known_error": "In our tests on 61 crystals, our DFT code and VASP agreed within 0.05 eV on a centre and 1 point on a share nine times in ten, but another choice of orbitals often changes a share by 10 to 60% of itself, and typically moves a centre by 0.1 eV, or by 0.3 for an early metal's d and 0.7 for a metal's p."}, "notes": ["Our DFT code projects the states on free atoms' orbitals, made orthogonal by Löwdin's method, and our own script averages over energy, so counts and shares are approximate.", "A shell's centre is the mean energy of the middle 80% of its filled states, over all its element's atoms, and its marks are the means around their 10% and 90% points. Its count includes its share of the bonds, so a formally empty shell has one too.", "Energies are from the valence-band top, and states are counted down to −12 eV, or −17 for Ti 3d and Se 4p. A shell may have gaps between its marks, so its centre is a mean and needn't be a level. Weight in a distant band can pull a mark far out, and the centre too.", "The shares of the highest filled and the lowest empty state are means over any states that are degenerate with them. Those within 0.3 eV can differ, since a flatter band nearby can outweigh that state.", "The rest of the states lies in shells that aren't named, such as most elements' outer s, or in no orbital, as between the atoms. Most metals' empty p shells aren't projected on, so their neighbours' counts and shares take in part of that weight.", "These states are calculated without spin–orbit coupling, which would split Se 4p.", "The remaining notes are on the crystal's structure and ground state.", "r²SCAN can choose the wrong magnetic order, or give one to a crystal that really has none."], "caution": "The crystal's structure or ground state is in some doubt; see the notes after the results.", "structure": {"cell": {"a": 6.468, "b": 6.468, "c": 6.72, "alpha": 71.08, "beta": 80.99, "gamma": 60.41}, "sites": [["Li", "1a", 0, 0, 0], ["Li", "2i", 0.3221, 0.3538, 0.0011], ["Mn", "1g", 0, 0.5, 0.5], ["Ti", "2i", 0.3475, 0.8465, 0.5009], ["Se", "2i", 0.0012, 0.2328, 0.2703], ["Se", "2i", 0.3423, 0.0759, 0.7466], ["Se", "2i", 0.3433, 0.576, 0.2712]], "relaxed_in": "r²SCAN", "starting_structure": "a calculated one from the Alexandria database"}, "values": {"filled_shells": {"Mn 3d": {"electrons_per_atom": 5.3, "centre_eV": -3.18, "lower_mark_eV": -4.5, "upper_mark_eV": -1.2}, "Ti 3d": {"electrons_per_atom": 2.6, "centre_eV": -2.71, "lower_mark_eV": null, "upper_mark_eV": -0.2}, "Se 4p": {"electrons_per_atom": 4.9, "centre_eV": -3.13, "lower_mark_eV": -4.8, "upper_mark_eV": -1.3}}, "shares_within_0.3_eV_of_the_valence_band_top_percent": {"Ti 3d": 78, "Se 4p": 17, "Mn 3d": 2, "the rest": 3}, "shares_within_0.3_eV_of_the_conduction_band_bottom_percent": {"Ti 3d": 80, "Se 4p": 12, "Mn 3d": 3, "the rest": 6}, "shares_of_the_highest_filled_state_percent": {"Ti 3d": 76, "Se 4p": 22, "the rest": 2}, "shares_of_the_lowest_empty_state_percent": {"Ti 3d": 75, "Se 4p": 12, "Mn 3d": 4, "the rest": 9}}, "ground_state": {"method": "r²SCAN", "program": "our DFT code", "energy_above_hull_meV_per_atom": 17, "magnetic_order": "antiferromagnetic"}, "notes_on_the_results": {"notes": ["Part of Ti 3d lies far down, among the s bands, which pull its lower mark down to −6.6 eV, so that isn't given as a value.", "The remaining notes are on the crystal's structure and ground state.", "The crystal's relaxation began in space group C2/m with 12 atoms in the primitive cell, and didn't keep that symmetry.", "Without a U, the gap in r²SCAN of a compound with moments on an open d shell can be several times too narrow."]}, "run_times": {"this_property": ["Our DFT code, r²SCAN single point with density of states (24 atoms, 60 k-points, 432-point k-mesh for the density of states, spin-polarised): 11 min on 16 vCPUs (Intel Xeon)."]}}